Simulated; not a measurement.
{"series": "Exchange of hydroxide, oxide or water for C₆H₆O₂, to give M(IV) with 2 × catecholate, at a net charge of −1", "what_changes": "the element M", "about": "These values are gathered from the members' own records, and the series may have further members that aren't given here. A pair of members is compared in the methods that have both. The methods disagree on it if two put it in opposite orders, each by more than any stated margin, and it's otherwise too close to tell if one is within that margin. Signs are counted likewise. A percentage is null where the mean size is within the margin. Agreement between methods doesn't show that they're right.", "quantities": [{"quantity": "log₁₀ K of exchange, with 12 outer waters", "methods_and_checks": ["Single points in def2-TZVPD and SMD water, with any CCSD(T) in a local approximation (DLPNO) and near its basis limit, on B3LYP-D4's structures and vibrations of the lowest forms that a learned potential proposed, at 25 °C. Any CCSD(T) has ωB97M-V's outer waters. All methods share their arrangements, which scatter by about 6 kJ/mol a solute, so small differences between members may be chance. We found too few measured constants of this sort to check it. As a rough guide, this is the check of our binding constants. Against 553 binding constants that were measured, or follow from measured constants, ωB97M-V's values with 12 outer waters were 2.5 powers of ten off on average (50% of their mean size), with a mean error of +1.8."], "members": [{"member": "Si", "note": "[Si(C₆H₄O₂)(OH)₃]⁻ + C₆H₆O₂ ⇌ [Si(C₆H₄O₂)₂(OH)]⁻ + 2 H₂O.", "ωB97M-V": 2.9, "PBE0-D3(BJ)": 4.2, "r²SCAN-D4": 2.3, "CCSD(T)": 3.5}, {"member": "Ge", "note": "[Ge(C₆H₄O₂)(OH)₃]⁻ + C₆H₆O₂ ⇌ [Ge(C₆H₄O₂)₂(OH)(H₂O)]⁻ + H₂O.", "ωB97M-V": 7.1, "PBE0-D3(BJ)": 7.2, "r²SCAN-D4": 7.6}], "agreement": {"margin": 0.5, "all methods": {"on_each_member's_sign": {"agree": 2, "disagree": 0}, "on_each_pair's_order": {"agree": 1, "disagree": 0}}, "PBE0-D3(BJ) against ωB97M-V": {"on_each_member's_sign": {"agree": 2, "disagree": 0}, "on_each_pair's_order": {"agree": 1, "disagree": 0}, "mean_difference": 0.7, "mean_absolute_difference_as_percent_of_the_mean_size": 14.0, "mean_absolute_difference_in_changes_between_members_as_percent_of_their_mean_size": 28.6}, "r²SCAN-D4 against ωB97M-V": {"on_each_member's_sign": {"agree": 2, "disagree": 0}, "on_each_pair's_order": {"agree": 1, "disagree": 0}, "mean_difference": -0.05, "mean_absolute_difference_as_percent_of_the_mean_size": 11.0, "mean_absolute_difference_in_changes_between_members_as_percent_of_their_mean_size": 26.2}}}, {"quantity": "log₁₀ K of exchange, with no outer waters", "methods_and_checks": ["Single points in def2-TZVPD and SMD water, with any CCSD(T) in a local approximation (DLPNO) and near its basis limit, on B3LYP-D4's structures and vibrations of the lowest forms that a learned potential proposed, at 25 °C. Each species' form was chosen by ωB97M-V, allowing for outer waters, and so needn't be its lowest without them, or in another method. We found too few measured constants of this sort to check it. As a rough guide, this is the check of our binding constants. Against 553 binding constants that were measured, or follow from measured constants, ωB97M-V's values with no outer waters were 9.3 powers of ten off on average (185% of their mean size), with a mean error of +9.3."], "members": [{"member": "Si", "note": "[Si(C₆H₄O₂)(OH)₃]⁻ + C₆H₆O₂ ⇌ [Si(C₆H₄O₂)₂(OH)]⁻ + 2 H₂O.", "ωB97M-V": 4.8, "PBE0-D3(BJ)": 4.8, "r²SCAN-D4": 4.2, "LC-ωPBE-D3(BJ)": 5.4, "CCSD(T)": 5.4}, {"member": "Ge", "note": "[Ge(C₆H₄O₂)(OH)₃]⁻ + C₆H₆O₂ ⇌ [Ge(C₆H₄O₂)₂(OH)(H₂O)]⁻ + H₂O.", "ωB97M-V": 1.4, "PBE0-D3(BJ)": 0.7, "r²SCAN-D4": 2.0, "LC-ωPBE-D3(BJ)": 0.8}], "agreement": {"margin": 0.5, "all methods": {"on_each_member's_sign": {"agree": 2, "disagree": 0}, "on_each_pair's_order": {"agree": 1, "disagree": 0}}, "PBE0-D3(BJ) against ωB97M-V": {"on_each_member's_sign": {"agree": 2, "disagree": 0}, "on_each_pair's_order": {"agree": 1, "disagree": 0}, "mean_difference": -0.35, "mean_absolute_difference_as_percent_of_the_mean_size": 11.3, "mean_absolute_difference_in_changes_between_members_as_percent_of_their_mean_size": 20.6}, "r²SCAN-D4 against ωB97M-V": {"on_each_member's_sign": {"agree": 2, "disagree": 0}, "on_each_pair's_order": {"agree": 1, "disagree": 0}, "mean_difference": 0.0, "mean_absolute_difference_as_percent_of_the_mean_size": 19.4, "mean_absolute_difference_in_changes_between_members_as_percent_of_their_mean_size": 35.3}, "LC-ωPBE-D3(BJ) against ωB97M-V": {"on_each_member's_sign": {"agree": 2, "disagree": 0}, "on_each_pair's_order": {"agree": 1, "disagree": 0}, "mean_difference": 0.0, "mean_absolute_difference_as_percent_of_the_mean_size": 19.4, "mean_absolute_difference_in_changes_between_members_as_percent_of_their_mean_size": 35.3}}}, {"quantity": "the product's shortest bond from the centre to that ligand, in Å", "methods_and_checks": ["B3LYP-D4 in C-PCM water, with no outer waters. Each species' form was chosen by ωB97M-V, allowing for outer waters, and so needn't be its lowest without them, or in another method."], "members": [{"member": "Si", "note": "In [Si(C₆H₄O₂)₂(OH)]⁻.", "B3LYP-D4": 1.718}, {"member": "Ge", "note": "In [Ge(C₆H₄O₂)₂(OH)(H₂O)]⁻.", "B3LYP-D4": 1.89}]}]}